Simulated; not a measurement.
{"formula": "ScHf4Zr4", "space_group": "I4/mmm", "property": "optical response and colour of a metal", "method": {"name": "r²SCAN", "program": "dft", "known_error": "In our tests on 21 metals, its reflectance near 633 nm missed the measured one by 4 percentage points in the median, but by 19 to 28 in copper, TiN and AuAl₂, and in an earlier test by 38 in VN."}, "notes": ["The spectrum is that of independent particles, without local fields or spin–orbit coupling. The free electrons' damping isn't calculated, but taken as 0.1 eV. The transitions between bands are smeared by 0.1 eV, and their lifetimes, which would smooth peaks and dips, are left out.", "A reflectance is a flat surface's at normal incidence, and the colour is that of its mirror reflection in daylight. They and ε are means over polarisations. The film is free-standing and has that mean ε, and the sunlight is AM1.5G. The sphere is far smaller than the wavelength, and a value for a range is a mean over photon energy. The dip is the lowest clear local minimum from 390 to 750 nm, and its place is only rough.", "The lowest plasmon is taken as the first energy at which ε₁ rises through zero with an ε₂ under 2, or under 5 if that zero is sharp. The strongest peak of energy loss can lie far higher. Over 8 eV ε₁ often grazes zero, so the plasmon can be many eV wide, and another zero could have counted. Its energy hasn't been tested against measurement."], "values": {"unscreened_plasma_energy_of_free_electrons_eV": 3.99, "least_unscreened_plasma_energy_over_polarisations_eV": 3.84, "polarisation_of_plasmon_and_onset": "along c", "lowest_plasmon_eV": 8.07, "interband_onset_eV": null, "reflectance_percent": {"450 nm": 49, "550 nm": 52, "633 nm": 58, "650 nm": 59}, "permittivity_at_633_nm": {"ε1": -5.4, "ε2": 16}, "dip_in_reflectance": {"wavelength_nm": 410, "reflectance_percent": 46}, "interband_ε2": {"0.5 eV": 74, "0.75 eV": 41, "1 eV": 35, "1.25 eV": 31, "1.5 eV": 23, "2 eV": 15, "3 eV": 12, "5 eV": 7.7}, "plasmonic_quality_−ε1/ε2_at_633_nm": 0.34, "colour_CIELAB": {"L*": 78, "a*": 2, "b*": 4, "C*": 5}, "sunlight_absorbed_by_an_opaque_piece_percent": 38, "daylight_through_a_10_nm_film_percent": 29, "width_of_hyperbolic_range_eV": 0.0, "absorption_of_a_small_sphere_in_water_um2_per_um3": {"400 to 700 nm": 18, "700 to 1350 nm": 5.1}, "mean_interband_ε2_from_800_to_2500_nm": 37}, "structure": {"cell": {"a": 9.639, "c": 4.464}, "sites": [["Sc", "2a", 0, 0, 0], ["Hf", "8i", 0.3391, 0, 0], ["Zr", "8h", 0.3312, 0.3312, 0]], "relaxed_in": "r²SCAN", "starting_structure": "a calculated one from the Alexandria database"}, "ground_state": {"method": "r²SCAN", "program": "dft", "energy_above_hull_meV_per_atom": 96, "magnetic_order": "none"}, "notes_on_the_results": {"notes": ["The free electrons' plasma energy is 3.99 eV (3.8 across c and 4.3 along c). The plasmon is given for light polarised along c, where the crystal conducts best. That polarisation's ε₁ first rises through zero at 2.87 eV, but with an ε₂ of 14 that is too damped to count as a plasmon. The lowest zero that is sharp, or has little loss, is the plasmon at 8.07 eV.", "For light polarised along c, the ε₂ of the transitions between bands is already over 1 at 0.3 eV, the lowest energy that is looked at, so no onset is given. A clear window, in which it stays under 1 just above the plasmon, is looked for only where the plasmon lies under 5 eV.", "At 633 nm, depending on the polarisation, it reflects 59% across c and 56% along c, a contrast of 2 points by the unrounded values.", "The absorption of a small sphere of it in water has no strong, clear peak between 0.5 and 5 eV, but rises to 68 μm² per μm³ by 5 eV. The sphere's plasmon needs ε₁ near −3.5 and a small ε₂.", "From 2.87 eV to 3.06 eV, ε₁ is negative for one polarisation and positive for another. But to count as hyperbolic it has to be larger in size than ε₂ in both, and no such range is 0.05 eV wide. Within that stretch it comes nearest at 3.01 eV, where ε is −0.13 + 12i across c and 0.12 + 14i along c."]}, "run_times": {"this_property": ["r²SCAN single point with independent-particle optics (9 atoms, 320 k-points, 80-point k-mesh for the optics, 189 bands, k·p interpolation between the k-points): 3.0 min on 4 vCPUs (Intel Xeon)."]}}